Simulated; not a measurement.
{"material": "amorphous SiO₂/largely crystalline HfO₂ with an oxide layer of 50% La and 50% Pm", "family": "dipole layers between amorphous silica and largely crystalline hafnia", "design": {"dopant": "La", "codopant": "Pm", "share": 50}, "added_cations_1e14_per_cm2": {"La": 3.63, "Pm": 3.63}, "method": "Learned potentials made this structure. NEP89 quenched the two films, and PET-MAD relaxed them, and then, with every mass set to 25 u, melted the middle of the stack at 5000 K, held it at 3200 K for 4.5 ps, cooled it to 1400 K in 9 ps and then to 100 K, and relaxed it. r²SCAN in our DFT code at 500 eV (PAW, Γ point, dipole correction) then relaxed it for up to 12 steps, towards 0.12 eV/Å. Atoms tagged 0 stayed where the potentials put them, and those tagged 2 moved as one body. The undoped stacks' and crystalline oxides' values were calculated beforehand in our DFT code, with the same PAW files. A threshold shift is the vacuum step of a blank, which is the same stack with a layer of HfO₂, less this stack's. The learned potential is poor for open 4f shells, so it melted La in place of Pm, and only the DFT relaxation tells the two apart. There Pm is trivalent, with its 4f electrons held in the core, so their levels are left out of the gap.", "check_against_measurements": "This method missed its check: for six elements, differences between mean shifts were 0.32 V off, where 0.25 was allowed and predicting no change gives 0.44. That supports a large change's direction, and not its size. The other quantities are unchecked. No measured shift was compared for Pm.", "limits": "There is no silicon channel, gate metal or fixed charge, and the layer was put at the interface by hand. The potentials have no explicit long-range electrostatics. PET-MAD's energies favour large dipoles more than r²SCAN's do, so it probably exaggerates differences between layers. The slab's free faces can set its gap. The melt's height is fixed by an assumed volume for each oxide, which the added thickness mostly repeats.", "note": "This is one small glass. Its step scatters from glass to glass by 0.6 to 1.2 V, depending on the layer, so only the mean of many is a prediction. A state's shares are as our DFT code divides it among the atoms, and another division would give other shares.", "caution": "Some of these results are doubtful; see the notes after them.", "zero_of_the_shifts": "The blank only adds HfO₂ to HfO₂, which should shift nothing, yet its vacuum step lies 0.26 ± 0.05 V from that of the stack with no layer, for an unknown cause. So the zero of these shifts is unsure by about that much, and those from the blank were mostly more negative than the measured ones.", "threshold_shift_of_all_cells_V": {"mean": -0.675, "standard_error": 0.064, "cells": 128, "mean_from_the_stack_with_no_layer": -0.411}, "r2SCAN": {"vacuum_step_hafnia_less_silica_eV": -0.314, "slab_gap_eV": 4.318, "highest_filled_state_shares": {"O": 0.95, "Si": 0.01, "Hf": 0.02, "La": 0.01, "Pm": 0.01}, "lowest_empty_state_shares": {"O": 0.62, "Si": 0.1, "Hf": 0.05, "La": 0.13, "Pm": 0.09}, "threshold_shift_V": -1.541, "largest_force_left_eV_per_angstrom": 0.105, "dopants": {"La": {"effective_coordination_number": 5.03, "oxygen_bond_angstrom": 2.401, "share_of_its_oxygens_on_Si": 0.31, "share_of_its_oxygens_on_Hf": 0.56}, "Pm": {"effective_coordination_number": 5.07, "oxygen_bond_angstrom": 2.34, "share_of_its_oxygens_on_Si": 0.22, "share_of_its_oxygens_on_Hf": 0.67}}, "Si_O_Si_bridges": 44, "oxygens_on_one_Si": 8, "O_O_bonds": 0}, "structure_from_the_learned_potentials": {"cell_angstrom": [10.5, 10.5, 29.0], "elements": "O O O O O O O O O O Si O O Si O Si O Si Si Si O O Si O Si Si O O O O O O O O O Si Si Si Si O O O O Si Si Si Si O O O O O O Si O Si Si Si O Si Si O O O Si O O O O O O O Hf O O Hf O O O Hf Hf O Hf O Hf Hf Hf Hf O Hf O O Hf O O O Hf Hf Hf O O O O O O O O O O O O Hf Hf O Hf Hf O O O Hf O O Hf O O O O O Hf O O O O O O Hf O O Hf O O O O Hf La O Pm O O La O O Pm La La O Pm O O O O O Pm O", "tags": "00000010100110011001011100111000000101111111001101010010101110101011111111121122221111221121212211222221111222121122121111112121212212212211222211111111111111111111", "positions_angstrom": [[5.554, 1.892, 5.998], [6.562, 4.452, 5.49], [10.26, 9.547, 7.435], [0.335, 1.472, 8.554], [4.855, 10.169, 7.362], [3.696, 0.195, 5.022], [7.638, 3.986, 12.472], [0.95, 10.071, 5.109], [0.2, 8.409, 12.412], [6.982, 8.707, 7.463], [5.445, 3.518, 6.292], [4.643, 7.883, 13.738], [4.69, 9.887, 11.9], [2.313, 3.588, 5.926], [0.058, 5.784, 7.701], [3.394, 6.91, 8.985], [5.216, 5.537, 12.434], [0.138, 5.9, 6.086], [1.889, 1.726, 8.158], [5.769, 6.988, 13.097], [4.656, 7.613, 8.268], [1.871, 7.555, 9.006], [3.442, 1.346, 15.359], [7.972, 3.908, 9.582], [2.177, 0.62, 5.482], [10.296, 10.442, 8.764], [4.319, 3.879, 10.584], [3.77, 1.793, 11.952], [7.819, 1.844, 11.154], [8.821, 9.131, 5.405], [3.919, 3.954, 5.834], [5.776, 3.847, 7.882], [0.394, 7.495, 5.737], [2.238, 0.575, 7.09], [6.264, 9.827, 5.222], [6.027, 9.248, 11.297], [7.304, 8.705, 5.85], [3.503, 0.288, 12.487], [1.229, 6.021, 8.792], [9.868, 3.362, 11.257], [8.794, 0.064, 9.42], [6.123, 5.587, 9.818], [3.832, 6.555, 10.511], [3.164, 2.77, 10.816], [7.601, 5.665, 5.932], [6.919, 4.729, 8.686], [8.478, 0.401, 10.968], [6.303, 7.731, 11.744], [7.612, 5.646, 7.555], [2.767, 5.508, 8.352], [9.173, 5.46, 5.486], [9.86, 0.347, 11.876], [2.057, 3.175, 7.473], [10.387, 9.056, 5.893], [0.643, 9.721, 9.958], [5.102, 0.3, 5.878], [4.89, 5.37, 10.837], [5.566, 8.991, 8.228], [1.9, 3.521, 11.474], [0.59, 9.72, 11.593], [8.242, 3.419, 11.107], [7.103, 7.134, 5.395], [0.054, 4.304, 18.065], [1.957, 2.213, 5.059], [0.568, 4.451, 11.455], [1.336, 4.87, 5.576], [5.877, 9.442, 9.713], [0.299, 5.21, 12.824], [4.601, 0.864, 16.372], [0.656, 5.428, 10.165], [2.791, 1.852, 9.518], [7.415, 9.962, 11.733], [6.725, 0.446, 19.828], [1.29, 1.69, 20.413], [8.393, 6.937, 20.282], [1.39, 7.221, 22.446], [7.175, 2.068, 14.955], [1.419, 4.448, 20.233], [8.389, 5.855, 23.922], [10.14, 4.556, 23.55], [4.892, 1.972, 22.449], [4.892, 5.852, 23.918], [1.405, 2.968, 18.868], [8.408, 9.636, 20.072], [8.419, 8.192, 18.538], [6.463, 6.624, 16.21], [6.638, 9.804, 23.548], [6.642, 4.559, 23.549], [1.855, 1.303, 15.77], [4.885, 8.306, 18.681], [6.638, 8.332, 22.156], [5.219, 8.27, 16.58], [1.389, 1.97, 22.45], [8.289, 4.516, 19.436], [1.388, 8.661, 23.971], [8.387, 0.603, 23.925], [1.397, 8.27, 18.569], [10.033, 0.374, 19.876], [10.137, 9.806, 23.549], [3.14, 3.081, 22.164], [10.14, 3.082, 22.163], [8.386, 8.661, 23.968], [4.893, 3.412, 23.975], [6.872, 1.522, 18.023], [10.163, 7.013, 18.36], [9.992, 9.569, 18.154], [4.988, 4.534, 19.584], [4.886, 0.602, 23.921], [10.14, 8.332, 22.159], [3.139, 8.333, 22.159], [1.316, 9.714, 19.982], [8.389, 7.22, 22.443], [3.136, 5.591, 19.726], [4.697, 5.733, 15.566], [4.888, 7.22, 22.444], [3.141, 4.556, 23.551], [8.437, 1.676, 20.311], [1.39, 5.851, 23.919], [4.967, 9.724, 20.128], [6.668, 5.57, 19.919], [10.47, 1.562, 18.109], [3.204, 9.402, 18.374], [10.146, 5.564, 19.758], [2.81, 4.228, 18.026], [8.39, 3.413, 23.975], [9.342, 0.287, 15.396], [10.137, 5.803, 21.963], [1.234, 6.363, 15.152], [8.39, 1.969, 22.45], [4.822, 6.974, 20.29], [1.389, 3.41, 23.978], [3.132, 0.554, 21.964], [6.678, 9.448, 18.327], [3.14, 5.805, 21.964], [10.135, 0.554, 21.965], [3.185, 0.299, 19.882], [4.889, 8.66, 23.972], [6.637, 0.554, 21.964], [0.368, 0.156, 16.577], [1.436, 6.956, 20.24], [1.386, 0.601, 23.923], [6.641, 5.804, 21.961], [6.642, 3.083, 22.161], [3.138, 9.807, 23.549], [8.584, 3.206, 17.385], [10.043, 3.393, 15.417], [3.228, 7.697, 15.497], [2.906, 1.644, 18.425], [3.722, 2.933, 15.066], [5.876, 3.927, 14.348], [2.019, 10.315, 12.081], [8.056, 7.981, 16.443], [4.821, 2.821, 17.977], [9.138, 2.118, 13.857], [1.631, 4.278, 15.767], [1.337, 8.916, 16.505], [9.949, 6.972, 13.984], [6.596, 6.808, 18.331], [3.616, 0.307, 14.091], [6.988, 6.584, 14.116], [4.948, 1.708, 20.212], [7.026, 4.663, 16.413], [6.756, 10.375, 16.146], [3.09, 6.947, 18.193]]}, "structure_after_r2SCAN": {"cell_angstrom": [10.5, 10.5, 29.0], "elements": "O O O O O O O O O O Si O O Si O Si O Si Si Si O O Si O Si Si O O O O O O O O O Si Si Si Si O O O O Si Si Si Si O O O O O O Si O Si Si Si O Si Si O O O Si O O O O O O O Hf O O Hf O O O Hf Hf O Hf O Hf Hf Hf Hf O Hf O O Hf O O O Hf Hf Hf O O O O O O O O O O O O Hf Hf O Hf Hf O O O Hf O O Hf O O O O O Hf O O O O O O Hf O O Hf O O O O Hf La O Pm O O La O O Pm La La O Pm O O O O O Pm O", "tags": "00000010100110011001011100111000000101111111001101010010101110101011111111121122221111221121212211222221111222121122121111112121212212212211222211111111111111111111", "positions_angstrom": [[5.554, 1.892, 5.998], [6.562, 4.452, 5.49], [10.26, 9.547, 7.435], [0.335, 1.472, 8.554], [4.855, 10.169, 7.362], [3.696, 0.195, 5.022], [7.766, 4.009, 12.38], [0.95, 10.071, 5.109], [0.302, 8.413, 12.431], [6.982, 8.707, 7.463], [5.445, 3.518, 6.292], [4.821, 7.883, 13.611], [4.604, 9.79, 11.745], [2.313, 3.588, 5.926], [0.058, 5.784, 7.701], [3.395, 6.908, 8.987], [5.321, 5.516, 12.386], [0.138, 5.9, 6.086], [1.889, 1.726, 8.158], [5.936, 6.972, 12.972], [4.656, 7.613, 8.268], [1.876, 7.562, 8.99], [3.825, 1.412, 15.197], [8.008, 3.899, 9.518], [2.177, 0.62, 5.482], [10.296, 10.442, 8.764], [4.337, 3.879, 10.529], [3.845, 1.769, 11.886], [7.882, 1.848, 11.086], [8.821, 9.131, 5.405], [3.919, 3.954, 5.834], [5.776, 3.847, 7.882], [0.394, 7.495, 5.737], [2.238, 0.575, 7.09], [6.264, 9.827, 5.222], [6.022, 9.241, 11.237], [7.304, 8.705, 5.85], [3.544, 0.275, 12.429], [1.242, 6.028, 8.782], [9.963, 3.344, 11.162], [8.796, 0.014, 9.42], [6.132, 5.593, 9.793], [3.83, 6.533, 10.505], [3.193, 2.772, 10.808], [7.601, 5.665, 5.932], [6.919, 4.729, 8.686], [8.471, 0.376, 10.963], [6.349, 7.707, 11.569], [7.612, 5.646, 7.555], [2.773, 5.517, 8.329], [9.173, 5.46, 5.486], [9.857, 0.305, 11.859], [2.057, 3.175, 7.473], [10.387, 9.056, 5.893], [0.678, 9.735, 9.952], [5.102, 0.3, 5.878], [4.908, 5.36, 10.817], [5.566, 8.991, 8.228], [1.96, 3.536, 11.522], [0.623, 9.72, 11.591], [8.333, 3.406, 11.026], [7.103, 7.134, 5.395], [0.62, 4.287, 17.869], [1.957, 2.213, 5.059], [0.62, 4.47, 11.463], [1.336, 4.87, 5.576], [5.938, 9.512, 9.663], [0.285, 5.197, 12.83], [5.101, 1.056, 16.121], [0.71, 5.437, 10.166], [2.782, 1.861, 9.513], [7.363, 10.002, 11.742], [7.327, 0.416, 19.606], [1.859, 1.67, 20.197], [8.971, 6.945, 20.05], [1.976, 7.208, 22.224], [7.588, 2.06, 14.795], [2.002, 4.423, 20.02], [8.976, 5.842, 23.7], [10.726, 4.543, 23.328], [5.478, 1.959, 22.227], [5.478, 5.839, 23.696], [1.971, 2.937, 18.65], [8.978, 9.602, 19.863], [8.999, 8.147, 18.306], [6.974, 6.608, 15.994], [7.224, 9.792, 23.326], [7.229, 4.546, 23.327], [2.295, 1.414, 15.772], [5.489, 8.312, 18.446], [7.225, 8.319, 21.934], [5.806, 8.319, 16.342], [1.975, 1.957, 22.228], [8.859, 4.53, 19.244], [1.975, 8.648, 23.749], [8.974, 0.59, 23.703], [1.96, 8.273, 18.365], [10.601, 0.349, 19.678], [10.724, 9.793, 23.327], [3.727, 3.069, 21.942], [10.726, 3.069, 21.94], [8.973, 8.649, 23.746], [5.48, 3.399, 23.753], [7.369, 1.523, 17.805], [10.76, 6.994, 18.157], [10.56, 9.529, 17.968], [5.579, 4.538, 19.369], [5.473, 0.59, 23.699], [10.726, 8.319, 21.937], [3.726, 8.32, 21.937], [1.894, 9.692, 19.775], [8.976, 7.207, 22.221], [3.713, 5.576, 19.49], [5.142, 5.749, 15.465], [5.475, 7.208, 22.222], [3.727, 4.543, 23.329], [9.009, 1.657, 20.08], [1.977, 5.838, 23.697], [5.575, 9.716, 19.875], [7.24, 5.588, 19.705], [10.991, 1.535, 17.937], [3.782, 9.384, 18.15], [10.734, 5.542, 19.546], [3.403, 4.191, 17.837], [8.977, 3.4, 23.753], [9.702, 0.306, 15.314], [10.723, 5.79, 21.741], [1.78, 6.38, 15.01], [8.976, 1.956, 22.228], [5.405, 6.977, 20.058], [1.975, 3.397, 23.756], [3.718, 0.541, 21.742], [7.314, 9.448, 18.054], [3.726, 5.792, 21.742], [10.722, 0.541, 21.743], [3.756, 0.26, 19.674], [5.476, 8.647, 23.75], [7.223, 0.541, 21.742], [0.813, 0.146, 16.39], [2.03, 6.94, 20.011], [1.973, 0.589, 23.701], [7.228, 5.791, 21.739], [7.229, 3.07, 21.939], [3.724, 9.794, 23.327], [9.09, 3.206, 17.223], [10.501, 3.348, 15.283], [3.718, 7.653, 15.487], [3.494, 1.619, 18.264], [4.022, 2.958, 14.713], [6.194, 3.92, 14.253], [1.995, 10.416, 12.128], [8.788, 7.673, 16.115], [5.363, 2.778, 17.93], [9.51, 2.19, 13.704], [2.096, 4.277, 15.588], [1.857, 8.946, 16.278], [10.346, 7.04, 14.144], [7.169, 6.841, 18.11], [3.821, 0.273, 14.015], [7.236, 6.625, 13.899], [5.539, 1.7, 20.0], [7.456, 4.631, 16.252], [7.186, 10.549, 15.99], [3.661, 6.942, 17.953]]}, "notes_on_the_results": {"known_limit": "Where our DFT code holds a lanthanide's 4f shell in the core, it uses pslibrary's PAW files with an added f projector. That projector was set by agreement with VASP, so a repeat in VASP isn't wholly independent. "}, "run_times": ["melt and quench of 2 cells with the learned potential PET-MAD, 64 runs (164 atoms): 2,078 to 4,706 s each on 4 vCPUs (AMD EPYC, Intel Xeon).", "r²SCAN relaxation in our DFT code, 128 runs (164 atoms): 149 to 1,070 s each on 16 vCPUs (AMD EPYC, Intel Xeon).", "HSE06 single point in our DFT code, 4 runs (164 atoms): 526 to 915 s each on 16 vCPUs (AMD EPYC, Intel Xeon)."]}